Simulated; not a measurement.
{"formula": "Y2AgAl8", "space_group": "P4/mmm", "property": "optical response and colour of a metal", "method": {"name": "r²SCAN", "program": "dft", "known_error": "In our tests on 21 metals, its reflectance near 633 nm missed the measured one by 4 percentage points in the median, but by 19 to 28 in copper, TiN and AuAl₂, and in an earlier test by 38 in VN."}, "notes": ["The spectrum is that of independent particles, without local fields or spin–orbit coupling. The free electrons' damping isn't calculated, but taken as 0.1 eV. The transitions between bands are smeared by 0.1 eV, and their lifetimes, which would smooth peaks and dips, are left out.", "A reflectance is a flat surface's at normal incidence, and the colour is that of its mirror reflection in daylight. They and ε are means over polarisations. The film is free-standing and has that mean ε, and the sunlight is AM1.5G. The sphere is far smaller than the wavelength, and a value for a range is a mean over photon energy. The dip is the lowest clear local minimum from 390 to 750 nm, and its place is only rough.", "The lowest plasmon is taken as the first energy at which ε₁ rises through zero with an ε₂ under 2, or under 5 if that zero is sharp. The strongest peak of energy loss can lie far higher. Over 8 eV ε₁ often grazes zero, so the plasmon can be many eV wide, and another zero could have counted. Its energy hasn't been tested against measurement."], "structure": {"cell": {"a": 4.325, "c": 11.185}, "sites": [["Y", "2g", 0, 0, 0.3145], ["Ag", "1a", 0, 0, 0], ["Al", "2e", 0, 0.5, 0.5], ["Al", "2h", 0.5, 0.5, 0.3065], ["Al", "4i", 0, 0.5, 0.131]], "relaxed_in": "r²SCAN", "starting_structure": "a calculated one from the Alexandria database"}, "values": {"unscreened_plasma_energy_of_free_electrons_eV": 4.79, "least_unscreened_plasma_energy_over_polarisations_eV": 3.28, "polarisation_of_plasmon_and_onset": "across c", "lowest_plasmon_eV": 14.57, "interband_onset_eV": null, "reflectance_percent": {"450 nm": 65, "550 nm": 60, "633 nm": 54, "650 nm": 53}, "permittivity_at_633_nm": {"ε1": 8.3, "ε2": 26}, "dip_in_reflectance": {"wavelength_nm": 660, "reflectance_percent": 53}, "interband_ε2": {"0.5 eV": 53, "0.75 eV": 41, "1 eV": 27, "1.25 eV": 21, "1.5 eV": 25, "2 eV": 27, "3 eV": 21, "5 eV": 7.3}, "colour_CIELAB": {"L*": 81, "a*": -1, "b*": -5, "C*": 5}, "sunlight_absorbed_by_an_opaque_piece_percent": 38, "daylight_through_a_10_nm_film_percent": 14, "width_of_hyperbolic_range_eV": 0.0, "absorption_of_a_small_sphere_in_water_um2_per_um3": {"400 to 700 nm": 9.2, "700 to 1350 nm": 5.4}, "mean_interband_ε2_from_800_to_2500_nm": 31}, "ground_state": {"method": "r²SCAN", "program": "dft", "energy_above_hull_meV_per_atom": 72, "magnetic_order": "none"}, "notes_on_the_results": {"notes": ["The free electrons' plasma energy is 4.79 eV (5.4 across c and 3.3 along c). The plasmon is given for light polarised across c, where the crystal conducts best. That polarisation's ε₁ first rises through zero at 1.33 eV, but with an ε₂ of 18 that is too damped to count as a plasmon. The lowest zero that is sharp, or has little loss, is the plasmon at 14.57 eV.", "Up to 8 eV, the mean ε₂ of the transitions between bands has a local peak of 32 at 2.2 eV. For light polarised across c, the ε₂ of the transitions between bands is already over 1 at 0.3 eV, the lowest energy that is looked at, so no onset is given. A clear window, in which it stays under 1 just above the plasmon, is looked for only where the plasmon lies under 5 eV.", "At 633 nm, depending on the polarisation, it reflects 53% across c and 56% along c, a contrast of 3 points.", "The absorption of a small sphere of it in water has no strong, clear peak between 0.5 and 5 eV, but rises to 61 μm² per μm³ by 5 eV. The sphere's plasmon needs ε₁ near −3.5 and a small ε₂.", "From 0.49 eV to 1.32 eV, ε₁ is negative for one polarisation and positive for another. But to count as hyperbolic it has to be larger in size than ε₂ in both, and no such range is 0.05 eV wide. Within that stretch it comes nearest at 0.96 eV, where ε is −26 + 23i across c and 8.9 + 43i along c."]}, "run_times": {"this_property": ["r²SCAN single point with independent-particle optics (11 atoms, 294 k-points, 147-point k-mesh for the optics, 105 bands, k·p interpolation between the k-points): 58 s on 4 vCPUs (AMD EPYC)."]}}